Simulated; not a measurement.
{"formula": "Cu2CdGeTe4", "space_group": "I-42m", "property": "second-order optical susceptibility", "method": {"name": "r²SCAN perturbation theory to third order, for the electrons at low frequency with the ions held, on the structure from r²SCAN+rVV10", "program": "The DFT code, with our own scripts for the figures over directions", "known_error": "The error of these figures isn't known, since our tests against measurement counted no such run."}, "notes": ["The response has local fields but no excitons, and keeps r²SCAN's own gap, which is about 0.2 eV on its k-mesh, though a mesh can miss the band edges.", "A direction in square brackets is a lattice vector's.", "The remaining notes are on the crystal's structure and ground state.", "r²SCAN+rVV10 puts Cu's and Ag's filled d levels too high, so such a compound's gap is typically 0.6 to 1.1 eV too narrow, and can close.", "With spin–orbit coupling a gap in r²SCAN+rVV10 is usually too narrow, so it needn't be nearer the real one than the gap without."], "caution": "Some of these results are doubtful; see the notes after them.", "structure": {"cell": {"a": 6.151, "c": 11.918}, "sites": [["Cu", "4d", 0, 0.5, 0.25], ["Cd", "2a", 0, 0, 0], ["Ge", "2b", 0, 0, 0.5], ["Te", "8i", 0.2359, 0.2359, 0.3622]], "relaxed_in": "r²SCAN+rVV10", "starting_structure": "a calculated one from the Materials Project"}, "values": {"powder_d_pm_per_V": null, "largest_d_with_pump_and_harmonic_polarised_alike_pm_per_V": null}, "ground_state": {"method": "r²SCAN+rVV10", "program": "dft", "energy_above_hull_meV_per_atom": 13, "magnetic_order": "none"}, "notes_on_the_results": {"notes": ["This run failed a check, so its figures are only in these notes, as calculated, and aren't given as values. In r²SCAN+rVV10 the gap is only 0.16 eV, which is too small for us to rely on a response of third order. In r²SCAN+rVV10 the least direct gap is only 0.20 eV, which is too small for us to rely on a response of third order. The program's own bound on the numerical error of its third-order response, in r²SCAN, stayed over a quarter of the largest entry on the meshes that were tried.", "d = χ⁽²⁾/2 in pm/V, with x, y and z along a, b and c: d₁₄ = −976, and symmetry gives the rest.", "Kurtz and Perry's root mean square over orientations, as for a powder, is 825 pm/V. With the pump and its harmonic polarised alike, d reaches 1127 pm/V, along [221].", "The electrons' refractive index at low frequency is 3.755 for light polarised across c and 3.889 along it. Miller's ratio, the powder's d over the cube of the mean susceptibility of 13.4, is 0.340 pm/V.", "The k-points, the basis and the real-space grids leave an error of up to about 100% of the largest entry of χ⁽²⁾. That is the program's own bound, whose part from the k-points was 2 to 25 times the true error in our tests. Where copper's 3d shell is filled, it lies too high in r²SCAN, which tends to make the gap far too narrow, so the electrons' response may be several times too large.", "Spin–orbit coupling, which this response leaves out, closes the crystal's calculated gap, and if it closes the real one these values don't hold."]}, "run_times": {"this_property": ["r²SCAN DFPT Raman tensors and χ⁽²⁾ with their ground state, 2 runs (8 atoms): 44 min (4×4×4 k-mesh, 288-point k-mesh for the field's response in a reduced basis) and 64 min (5×5×5 k-mesh, 640-point k-mesh for the field's response in a reduced basis) on 16 vCPUs (AMD EPYC)."]}}